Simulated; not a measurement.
{"formula": "VW4Mo", "space_group": "P-3m1", "property": "relaxed structure and formation energy", "method": {"name": "r²SCAN", "program": "dft", "known_error": "On alloys and other crystals with few anions or none in our tests, it missed measured formation enthalpies by 0.05 eV per atom and volumes by 1.5% on average. Its competing phases and elements may have used any of our builds. Put on one zero, their energies agreed within 0.13 meV per atom in nine of ten, but about one magnetic run in fifty ended in another state."}, "notes": ["A learned potential took the relaxation's first steps, and DFT finished it. No distortion of lower symmetry was looked for, except any that an order of spins or orbitals brings, so the crystal may be unstable against one.", "The values with spin–orbit coupling rest on a further run, with no atom moved. All the others leave it out.", "The hull is built from a list of measured and predicted phases of these elements, in the same method. Most of those were relaxed by a learned potential and then loosely by DFT, which in a few left the potential's cell as it was.", "In our tests the cohesive energies of 22 transition metals missed by 0.4 eV per atom on average, and a compound carries its elements' errors in proportion.", "The states at the Fermi level are averaged over about 0.1 eV.", "A label such as W1 counts that element's sites, in the structure's order.", "The formation energy is relative to bcc V, bcc W and bcc Mo.", "Our list of phases has no other structure of this formula, so none was compared."], "values": {"formation_energy_eV_per_atom": -0.074, "energy_above_hull_meV_per_atom": 1, "cohesive_energy_eV_per_atom": 7.1, "band_gap_eV": 0.0, "states_at_fermi_level_per_eV_per_atom": 0.37, "unenhanced_sommerfeld_coefficient_mJ_per_K2_per_mol_of_atoms": 0.87, "density_g_per_cm3": 15.84, "volume_Å3_per_atom": 15.42, "magnetic_order": "none", "formation_energy_with_spin_orbit_eV_per_atom": -0.064, "band_gap_with_spin_orbit_eV": 0.0, "states_at_fermi_level_with_spin_orbit_per_eV_per_atom": 0.38, "dimensions_of_bonding": 3, "is_polar": false, "nearest_neighbours_Å": {"W–W": 2.69, "V–Mo": 2.71, "V–W": 2.71}, "neighbours": {"V": "12 W (6 at 2.71 and 6 at 3.13 Å) and 2 Mo at 2.71 Å", "W1": "8 W (5 at 2.69 to 2.74 and 3 at 3.11 Å), 3 V at 2.71 Å and 3 Mo at 3.15 Å", "W2": "8 W (5 at 2.69 to 2.74 and 3 at 3.15 Å), 3 Mo at 2.72 Å and 3 V at 3.13 Å", "Mo": "2 V at 2.71 Å and 12 W (6 at 2.72 and 6 at 3.15 Å)"}, "lowest_mixture_of_other_formulas": [{"formula": "VW7", "space_group": "P4/mmm", "share_of_atoms": 0.571, "formation_energy_eV_per_atom": -0.056, "structure_is_from": "OQMD"}, {"formula": "V2W3Mo4", "space_group": "P-3m1", "share_of_atoms": 0.375, "formation_energy_eV_per_atom": -0.103, "structure_is_by_analogy": true}, {"formula": "V2W7", "space_group": "P-3m1", "share_of_atoms": 0.054, "formation_energy_eV_per_atom": -0.087, "structure_is_by_analogy": true}], "energy_above_that_mixture_meV_per_atom": 1}, "structure": {"cell": {"a": 4.436, "c": 5.43}, "sites": [["V", "1a", 0, 0, 0], ["W", "2d", "1/3", "2/3", 0.1629], ["W", "2d", "1/3", "2/3", 0.6682], ["Mo", "1b", 0, 0, 0.5]], "relaxed_in": "r²SCAN", "before_relaxation": {"source": "a calculated one from the Alexandria database", "space_group": "P-3m1", "cell": {"a": 4.46, "c": 5.467}, "sites": [["V", "1a", 0, 0, 0], ["W", "2d", "1/3", "2/3", 0.163], ["W", "2d", "1/3", "2/3", 0.6683], ["Mo", "1b", 0, 0, 0.5]]}}, "notes_on_the_results": {"notes": ["The relaxed crystal is itself among the listed phases, one from Alexandria.", "No lower state came from starting with parallel or opposed spins."]}, "run_times": {"relaxation_and_ground_state": ["The learned potential PET-OMat, first guess at the structure, which DFT may not use (6 atoms): 8 s on 4 vCPUs (AMD EPYC).", "r²SCAN single point, 9 runs: from 6 s (6 atoms, 486 k-points, light settings) to 21 s (12 atoms, 243 k-points, spin-polarised, light settings) on 4 vCPUs (AMD EPYC), summing to 94 s.", "r²SCAN single point, 2 runs (12 atoms, spin-polarised, light settings): 12 s (256 k-points) and 13 s (224 k-points) on 16 vCPUs (AMD EPYC).", "r²SCAN relaxation (6 atoms, 525 k-points, 6 steps): 13 s on 4 vCPUs (AMD EPYC).", "r²SCAN relaxation (6 atoms, 972 k-points, 5 steps): 10 s on 16 vCPUs (AMD EPYC).", "r²SCAN single point with band energies (6 atoms, 525 k-points, bands at 231 k-points): 16 s on 4 vCPUs (AMD EPYC).", "r²SCAN single point with density of states (6 atoms, 243 k-points, 1,944-point k-mesh for the density of states): 12 s on 4 vCPUs (AMD EPYC).", "r²SCAN+SOC single point with density of states (6 atoms, 243 k-points, 1,944-point k-mesh for the density of states): 17 s on 16 vCPUs (AMD EPYC).", "Together these used 23 vCPU-minutes."]}}